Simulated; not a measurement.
{"formula": "Li3Co3FeO8", "space_group": "C2/m", "property": "magnetic ground state among collinear orders", "method": {"name": "r²SCAN+U (U = 2.3 eV on Co and 2.5 eV on Fe)", "program": "dft", "known_error": "On oxides and halides with a U in our tests, it told rightly whether a magnet has a net moment or is an antiferromagnet in 158 of 184, missed measured ordered moments by 0.3 μB on average, and gave an order to 10 of 11 that really have none. Its competing phases and elements may have used any of our builds. Put on one zero, their energies agreed within 0.13 meV per atom in nine of ten, but about one magnetic run in fifty ended in another state."}, "notes": ["The moments are spins alone, and a site's is that within a sphere whose radius is about 0.4 of its atom's shortest bond.", "In our tests on oxides, the gap in r²SCAN with a U missed measured ones by 0.5 eV on average, and was about as often too wide as too narrow."], "caution": "Some of these results are doubtful; see the notes after them.", "values": {"magnetic_order": "antiferromagnetic", "kind_of_order_is_decided_in_this_method": true, "net_moment_μB_per_formula_unit": 0.0, "site_moments_μB": {"Fe": [1.89, -1.89]}, "list_of_orders": [{"order": "the ground state's order (spins opposed in all of the Fe–Fe pairs at 5.56 Å, half at 5.61 Å and all at 5.70 Å)", "energy_meV_per_magnetic_atom": -1.1}, {"order": "spins opposed in all of the Fe–Fe pairs at 5.56 Å, half at 5.61 Å and none at 5.70 Å", "energy_meV_per_magnetic_atom": -0.9}, {"order": "spins opposed in none of the Fe–Fe pairs at 5.56 Å, none at 5.61 Å and all at 5.70 Å", "energy_meV_per_magnetic_atom": -0.8}, {"order": "parallel spins", "energy_meV_per_magnetic_atom": 0}]}, "structure": {"cell": {"a": 9.741, "b": 5.564, "c": 5.699, "beta": 123.72}, "sites": [["Li", "2a", 0, 0, 0], ["Li", "4e", 0.25, 0.25, 0], ["Co", "2c", 0, 0, 0.5], ["Co", "4f", 0.25, 0.25, 0.5], ["Fe", "2d", 0, 0.5, 0.5], ["O", "4i", 0.2328, 0, 0.7118], ["O", "4i", 0.2632, 0, 0.2818], ["O", "8j", 0.013, 0.2517, 0.2877]], "relaxed_in": "r²SCAN+U (U = 2.3 eV on Co and 2.5 eV on Fe)", "starting_structure": "a calculated one from the Materials Project"}, "ground_state": {"method": "r²SCAN+U", "program": "dft", "energy_above_hull_meV_per_atom": 65}, "notes_on_the_results": {"notes": ["By their coarse meshes of k-points, the list's energies can be several meV off.", "Another structure of this formula, one from the Materials Project in space group R-3m, lies 12 meV per atom below the crystal.", "Spins are opposed in all of the Fe–Fe pairs at 5.56 Å and in half at 5.61 Å. The spins form alternating (1 1 −1) layers, 4.0 Å apart.", "This is the lowest state found from 12 collinear starts. The list's distances and energies, per Fe, are from rougher runs with fewer k-points, on the structure relaxed from parallel spins. With the full k-points, and relaxed only where that promised a gain, this state lies 1.1 meV per Fe below parallel spins. Relaxing this order promised next to no gain, so its structure is the one to which the parallel start relaxed. The list leaves out further states, from +1.8 up.", "The electrons with a U may settle in several states, and this is the lowest that a search found in this cell. A run that starts from free atoms' orbitals, with high parallel spins, ends instead in another insulating state with moments of 4.0 μB. That lies 77 meV per atom above the lowest state that a search of the orbitals finds, with both on a starting guess that a learned potential had relaxed and DFT hadn't."]}}